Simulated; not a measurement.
{"formula": "NbCoRuIn", "space_group": "F-43m", "property": "optical response and colour of a metal", "method": {"name": "r²SCAN", "program": "dft", "known_error": "In our tests on 21 metals, its reflectance near 633 nm missed the measured one by 4 percentage points in the median, but by 19 to 28 in copper, TiN and AuAl₂, and in an earlier test by 38 in VN."}, "notes": ["The spectrum is that of independent particles, without local fields or spin–orbit coupling. The free electrons' damping isn't calculated, but taken as 0.1 eV. The transitions between bands are smeared by 0.1 eV, and their lifetimes, which would smooth peaks and dips, are left out.", "A reflectance is a flat surface's at normal incidence, and the colour is that of its mirror reflection in daylight. They and ε are means over polarisations. The film is free-standing and has that mean ε, and the sunlight is AM1.5G. The sphere is far smaller than the wavelength, and a value for a range is a mean over photon energy. The dip is the lowest clear local minimum from 390 to 750 nm, and its place is only rough.", "These are the figures of the magnetic order that is given, and can change much with that order. The plasma energy and colour can be far off if the moments are false. Its magnetic order, with its orbitals, has less symmetry than the structure, and so adds to any difference between polarisations. Domains, or warmth, would average that part out.", "The lowest plasmon is taken as the first energy at which ε₁ rises through zero with an ε₂ under 2, or under 5 if that zero is sharp. The strongest peak of energy loss can lie far higher. Over 8 eV ε₁ often grazes zero, so the plasmon can be many eV wide, and another zero could have counted. Its energy hasn't been tested against measurement.", "The remaining notes are on the crystal's structure and ground state.", "r²SCAN puts the magnetic metals Cr, Fe and Co too low in energy beside many of their compounds, so one that has been made can seem unstable, most of all where that element is among its competing phases.", "r²SCAN can give a metal moments that are too large, or that the real one lacks, and can choose the wrong order."], "structure": {"cell": {"a": 6.273}, "sites": [["Nb", "4a", 0, 0, 0], ["Co", "4c", 0.25, 0.25, 0.25], ["Ru", "4d", 0.75, 0.75, 0.75], ["In", "4b", 0.5, 0.5, 0.5]], "relaxed_in": "r²SCAN", "starting_structure": "a calculated one from the Open Quantum Materials Database"}, "values": {"unscreened_plasma_energy_of_free_electrons_eV": 2.69, "polarisation_of_plasmon_and_onset": "in the direction in which the crystal conducts best", "lowest_plasmon_eV": 14.59, "interband_onset_eV": null, "reflectance_percent": {"450 nm": 59, "550 nm": 55, "633 nm": 50, "650 nm": 50}, "permittivity_at_633_nm": {"ε1": 22, "ε2": 20}, "dip_in_reflectance": {"wavelength_nm": 670, "reflectance_percent": 49}, "interband_ε2": {"0.5 eV": 33, "0.75 eV": 19, "1 eV": 17, "1.25 eV": 24, "1.5 eV": 23, "2 eV": 21, "3 eV": 33, "5 eV": 9.7}, "colour_CIELAB": {"L*": 79, "a*": -2, "b*": -4, "C*": 4}, "sunlight_absorbed_by_an_opaque_piece_percent": 47, "daylight_through_a_10_nm_film_percent": 14, "width_of_hyperbolic_range_eV": null, "absorption_of_a_small_sphere_in_water_um2_per_um3": {"400 to 700 nm": 6.3, "700 to 1350 nm": 3.1}, "mean_interband_ε2_from_800_to_2500_nm": 21}, "ground_state": {"method": "r²SCAN", "program": "dft", "energy_above_hull_meV_per_atom": 49, "magnetic_order": "antiferromagnetic"}, "notes_on_the_results": {"notes": ["The free electrons' plasma energy is 2.69 eV (2.8 along a, 2.8 along b and 2.4 along c). The plasmon is given for light polarised in the direction in which the crystal conducts best. That polarisation's ε₁ first rises through zero at 0.58 eV, but with an ε₂ of 32 that is too damped to count as a plasmon. The lowest zero that is sharp, or has little loss, is the plasmon at 14.59 eV.", "Up to 8 eV, the mean ε₂ of the transitions between bands has local peaks of 24 at 1.3 eV and 34 at 2.6 eV. For light polarised in the direction in which the crystal conducts best, the ε₂ of the transitions between bands is already over 1 at 0.3 eV, the lowest energy that is looked at, so no onset is given. A clear window, in which it stays under 1 just above the plasmon, is looked for only where the plasmon lies under 5 eV.", "At 633 nm, depending on the polarisation, the reflectance runs from 49 to 53%, a contrast of 4 points.", "The absorption of a small sphere of it in water has no strong, clear peak between 0.5 and 5 eV, but rises to 54 μm² per μm³ by 5 eV. The sphere's plasmon needs ε₁ near −3.5 and a small ε₂.", "From 0.36 eV to 0.58 eV, ε₁ is negative for one polarisation and positive for another, and that is the widest of several such stretches. But to count as hyperbolic it has to be larger in size than ε₂ in both, and no such range is 0.05 eV wide. Within that stretch it comes nearest at 0.43 eV, where ε is −6.9 + 47i along a and 5.8 + 38i along c.", "The order of its spins splits polarisations that the structure makes alike, so its contrast between polarisations and any hyperbolic range may owe something to that order, and aren't given as values."]}, "run_times": {"this_property": ["r²SCAN single point with independent-particle optics (8 atoms, 720 k-points, 180-point k-mesh for the optics, 128 bands, k·p interpolation between the k-points, spin-polarised): 1.8 min on 4 vCPUs (AMD EPYC)."]}}